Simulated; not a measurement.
{"formula": "Sr3La2UAs6", "space_group": "C2/m", "property": "orbital make-up of the electronic states", "method": {"name": "r²SCAN+rVV10, with Löwdin's projections of the states", "program": "our DFT code", "known_error": "In our tests on 61 crystals, our DFT code and VASP agreed within 0.05 eV on a centre and 1 point on a share nine times in ten, but another choice of orbitals often changes a share by 10 to 60% of itself, and typically moves a centre by 0.1 eV, or by 0.3 for an early metal's d and 0.7 for a metal's p."}, "notes": ["Our DFT code projects the states on free atoms' orbitals, made orthogonal by Löwdin's method, and our own script averages over energy, so counts and shares are approximate.", "A shell's centre is the mean energy of the middle 80% of its filled states, over all its element's atoms, and its marks are the means around their 10% and 90% points. Its count includes its share of the bonds, so a formally empty shell has one too.", "Energies are from the valence-band top, and states are counted down to −12 eV, or −17 for La 5d, U 6d, As 4s and As 4p. A shell may have gaps between its marks, so its centre is a mean and needn't be a level. Weight in a distant band can pull a mark far out, and the centre too.", "In reality the 5f states of U are much changed by spin–orbit coupling and by correlation, which are left out, so their figures are only a rough guide.", "The shares of the highest filled and the lowest empty state are means over any states that are degenerate with them. Those within 0.3 eV can differ, since a flatter band nearby can outweigh that state.", "The rest of the states lies in shells that aren't named, such as most elements' outer s, or in no orbital, as between the atoms. Most metals' empty p shells aren't projected on, so their neighbours' counts and shares take in part of that weight.", "The empty d shell of Sr is projected on for the shares, and not for the counts.", "The d shells of Sr, La and U are wide enough to take in part of the neighbours' states, so their weight in the filled states can be too high.", "The f shell of La is empty in the free atom, so its count is mixed in from other states, and its weight in the filled states depends much on the projection.", "The remaining notes are on the crystal's structure and ground state.", "With spin–orbit coupling a gap in r²SCAN+rVV10 is usually too narrow, so it needn't be nearer the real one than the gap without."], "caution": "The crystal's structure or ground state is in some doubt; see the notes after the results.", "values": {"filled_shells": {"La 5d": {"electrons_per_atom": 1.9, "centre_eV": null, "lower_mark_eV": null, "upper_mark_eV": -0.7}, "La 4f": {"electrons_per_atom": 0.2, "centre_eV": -0.82, "lower_mark_eV": -4.1, "upper_mark_eV": -0.2}, "U 6d": {"electrons_per_atom": 2.9, "centre_eV": null, "lower_mark_eV": null, "upper_mark_eV": -1.1}, "U 5f": {"electrons_per_atom": 2.7, "centre_eV": -0.63, "lower_mark_eV": -1.4, "upper_mark_eV": -0.3}, "As 4s": {"electrons_per_atom": 1.6, "centre_eV": -9.28, "lower_mark_eV": -9.8, "upper_mark_eV": -8.8}, "As 4p": {"electrons_per_atom": 4.1, "centre_eV": -1.26, "lower_mark_eV": -2.4, "upper_mark_eV": -0.4}}, "shares_within_0.3_eV_of_the_valence_band_top_percent": {"As 4p": 64, "U 5f": 14, "Sr 4d": 13, "La 4f": 4, "La 5d": 3, "U 6d": 1, "the rest": 2}, "shares_within_0.3_eV_of_the_conduction_band_bottom_percent": {"U 5f": 90, "La 5d": 4, "Sr 4d": 4, "As 4p": 1, "the rest": 1}, "shares_of_the_highest_filled_state_percent": {"As 4p": 74, "Sr 4d": 19, "La 4f": 5, "the rest": 2}, "shares_of_the_lowest_empty_state_percent": {"U 5f": 91, "La 5d": 5, "Sr 4d": 3, "the rest": 1}}, "structure": {"cell": {"a": 7.52, "b": 13.011, "c": 7.545, "beta": 109.52}, "sites": [["Sr", "2a", 0, 0, 0], ["Sr", "4g", 0, 0.3291, 0], ["La", "4h", 0, 0.166, 0.5], ["U", "2d", 0, 0.5, 0.5], ["As", "4i", 0.2686, 0, 0.7218], ["As", "8j", 0.2284, 0.3459, 0.7238]], "relaxed_in": "r²SCAN+rVV10", "starting_structure": "a calculated one from the Alexandria database"}, "ground_state": {"method": "r²SCAN+rVV10", "program": "our DFT code", "energy_above_hull_meV_per_atom": 40, "magnetic_order": "none"}, "notes_on_the_results": {"notes": ["Part of La 5d lies far down, among the s bands, which pull its lower mark down to −8.5 eV, and can pull its centre too, which comes out at −2.06 eV, so neither is given as a value.", "Part of U 6d lies far down, among the s bands, which pull its lower mark down to −9.4 eV, and can pull its centre too, which comes out at −2.88 eV, so neither is given as a value.", "The remaining notes are on the crystal's structure and ground state.", "At its size, the gap in r²SCAN+rVV10 is typically 20 to 40% too narrow, by our tests, and can be under half the real one."]}, "run_times": {"this_property": ["Our DFT code, r²SCAN+rVV10 single point with density of states, 2 runs (12 atoms, 100 k-points, 648-point k-mesh for the density of states): 1.7 min each on 16 vCPUs (Intel Xeon).", "Of these, the runs added for the analysis of the shells (methods run: r²SCAN+rVV10) used 27 vCPU-minutes.", "Of these, the runs added for the analysis of the band edges (methods run: r²SCAN+rVV10) used 27 vCPU-minutes.", "A calculation may also rest on runs that weren't added for it."]}}